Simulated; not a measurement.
{"formula": "MnAl2", "space_group": "Cmmm", "property": "magnetocrystalline anisotropy and orbital moments", "method": {"name": "r²SCAN with spin–orbit coupling, in the projected form, by second variation, summed by tetrahedra", "program": "dft", "known_error": "On 20 ferromagnetic metals in our tests, given their measured structures and orders, it had the measured easy direction for 16 and the anisotropy constant within a factor of two for 10, but another order can reverse its sign. r²SCAN has no unique form for spins that can tilt. On 60 random magnets with small cells, in the DFT code but with smearing, older PAW data and coarser k-meshes, the spin–orbit part in its multicollinear form, which we trust less, differed from the projected form's by a median of 21%, and had the other sign for 6. In the projected form, second variation came within 10% of self-consistent runs for 56 of the 58 of those that had both."}, "notes": ["In the calculated order, spins are opposed in all of the Mn–Mn pairs at 2.91 Å and in none at 3.69 Å. The real crystal's pattern can be another.", "The anisotropy is for 0 K, and includes the dipolar energy. We haven't tested the orbital moments against measurements.", "An element's sites are numbered as they come in the structure.", "The remaining notes are on the crystal's structure and ground state.", "r²SCAN can give a metal moments that are too large, or that the real one lacks, and can choose the wrong order.", "r²SCAN's large moments on Mn made several metals' volumes over 5% too large in our tests."], "values": {"anisotropy_constant_MJ_per_m3": 0.11, "anisotropy_energy_meV_per_magnetic_atom": 0.029, "easy_axis": "c", "hard_axis": "b", "direction_is_clear_of_the_k_point_error": true, "orbital_moments_μB": {"spins along c": {"Mn": 0.021, "Al1": -0.002, "Al2": 0.0}, "spins along a": {"Mn": 0.021, "Al1": -0.001, "Al2": -0.002}}}, "structure": {"cell": {"a": 3.89, "b": 11.697, "c": 3.777}, "sites": [["Mn", "4i", 0, 0.3425, 0], ["Al", "2a", 0, 0, 0], ["Al", "2c", 0.5, 0, 0.5], ["Al", "4j", 0, 0.1732, 0.5]], "relaxed_in": "r²SCAN", "starting_structure": "a calculated one from the Alexandria database"}, "ground_state": {"method": "r²SCAN", "program": "dft", "energy_above_hull_meV_per_atom": 11, "magnetic_order": "antiferromagnetic"}, "notes_on_the_results": {"notes": ["Spin–orbit coupling is added to the collinear state by second variation. In r²SCAN the spin moments within atomic spheres are Mn ±3.15, Al1 ±0.11, Al2 ±0.07, Al3 ±0.03 μB.", "The easiest direction is c. Spins along a cost 0.0285 meV per magnetic atom more, and along b, the hardest, 0.0883. The barrier between the first two is K = 0.106 MJ/m³, to within about 0.004 from the k-points and how they are summed.", "In meV per magnetic atom, the energy along a less that along c is made of +0.0034 from spin–orbit coupling in second variation with smearing, +0.0009 from removing the smearing and +0.0243 from the dipolar fields between the atoms (without a sample's shape). Half the change in each element's spin–orbit energy is Mn +0.0023, Al +0.0011. That splits what two elements cause together equally between them, and would add up to the first part if second order were exact.", "Orbital moments are means over a site's atoms, projected on orthogonalised (Löwdin) atomic orbitals, in second variation, and positive where parallel to the atom's spin.", "The dipolar part is summed over the spin density of the run without spin–orbit coupling. It leaves out each atom's field on itself, taking an atom to be all the points that lie nearest to it. With touching spheres as the atoms, it would be +0.0229 meV per magnetic atom, in place of +0.0243.", "In its projected form, r²SCAN sees the spin density only along the direction that is being tested, so a tilt of the spins away from that direction has no exchange field.", "The finest k-mesh has 2,304 points. The directions' energies are summed on it by tetrahedra, which have no smearing but converge more slowly with the k-mesh. The density, the spin and orbital moments and the elements' shares have a Gaussian smearing of 0.1 eV. The PAW data and the cutoff, of 528 eV, are the defaults of the DFT code."]}, "run_times": {"this_property": ["r²SCAN single point (12 atoms, 288 k-points, spin-polarised): 18 s on 4 vCPUs (Intel Xeon).", "NumPy and SciPy, dipolar sum over the spin density: 6 s on 4 vCPUs (Intel Xeon).", "r²SCAN single point with force-theorem magnetic anisotropy, continued from the converged state (12 atoms, 288 k-points, 2,304-point k-mesh for the non-self-consistent bands, spin-polarised): 4.4 min on 4 vCPUs (Intel Xeon).", "Together these used 19 vCPU-minutes."]}}